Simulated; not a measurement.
{"formula": "Mo6Co7", "space_group": "R-3m", "property": "phonon spectrum", "method": {"name": "harmonic phonons by finite displacements in r²SCAN", "program": "The DFT code for the forces and phonopy 4.13 for the interpolation, with our own scripts for the force constants and sums", "known_error": "In our tests on crystals that r²SCAN makes magnetic metals, the highest optical frequency at Γ, without any longitudinal shift, was typically 4% from the measured one and at worst 19% (12 crystals), but it gave a stable ferromagnet (hcp Co) a large imaginary mode in two programs."}, "notes": ["The force constants are from frozen waves at 4 distinct wavevectors, on a superlattice that is at least 9 Å across.", "The electrons are smeared by 0.15 eV, which weakens any anomaly that comes from the Fermi surface.", "On a superlattice under 10 Å across the displacements may be off by 5% or more, since it has few of the long waves on which they rest.", "The sums over the modes are given whether or not the crystal survives to each temperature, and leave out anharmonicity, thermal expansion, the electrons' part and the spins' part.", "The k-points can move a metal's low modes far: in our tests a denser mesh raised one by half in one metal, and made a large imaginary one real in another.", "An instability that the Fermi surface causes between the calculated wavevectors could be missed, as could a weak one to a uniform strain.", "The Debye temperature is that of a Debye spectrum with the same mean frequency, and can lie far from the usual one, which rests on the sound waves.", "The dispersion's lines are in the reciprocal axes of the conventional cell, and run from Γ up to the wave that doubles the primitive cell. A point with * is interpolated, which is least sure for the lowest branches, and can make a real mode imaginary. On a superlattice under 10 Å across, a low mode with * can be off by half or more, as one was in our test of HfVGe.", "Wavevectors q are in the reciprocal axes of the conventional cell.", "The remaining notes are on the crystal's structure and ground state.", "r²SCAN puts the magnetic metals Cr, Fe and Co too low in energy beside many of their compounds, so one that has been made can seem unstable, most of all where that element is among its competing phases.", "r²SCAN can give a metal moments that are too large, or that the real one lacks, and can choose the wrong order."], "caution": "The crystal's structure or ground state is in some doubt; see the notes after the results.", "values": {"has_imaginary_modes": false, "highest_frequency_cm-1": 341, "optical_frequencies_at_gamma_cm-1": [99, 99, 107, 107, 114, 118, 140, 143, 147, 147, 149, 152, 152, 163, 163, 165, 165, 167, 167, 171, 171, 182, 194, 222, 222, 226, 238, 238, 240, 273, 284, 284, 288, 288, 328, 341], "frequencies_at_zone_boundary_cm-1": {"q = (0, 0, 3/2)": [56, 56, 56, 56, 109, 112, 120, 121, 124, 124, 139, 142, 142, 147, 150, 150, 154, 154, 160, 165, 165, 167, 167, 181, 198, 198, 202, 202, 242, 242, 246, 251, 271, 284, 284, 288, 288, 332, 336], "q = (0, 1/2, 1)": [93, 99, 108, 109, 110, 111, 119, 123, 128, 133, 136, 144, 152, 152, 158, 158, 159, 162, 165, 178, 189, 190, 196, 212, 223, 230, 232, 236, 240, 240, 245, 250, 258, 258, 259, 267, 289, 307, 324], "q = (1/2, 0, 1/2)": [95, 97, 99, 100, 111, 116, 123, 125, 135, 137, 140, 142, 150, 154, 154, 161, 162, 164, 167, 174, 176, 188, 207, 215, 220, 232, 233, 233, 237, 245, 246, 250, 256, 257, 261, 267, 288, 309, 325]}, "dispersion_cm-1": {"(ζ, 0, 0)": {"ζ = 0": [0, 0, 0, 99, 99, 107, 107, 114, 118, 140, 143, 147, 147, 149, 152, 152, 163, 163, 165, 165, 167, 167, 171, 171, 182, 194, 222, 222, 226, 238, 238, 240, 273, 284, 284, 288, 288, 328, 341], "ζ = 3/4*": [65, 77, 90, 105, 109, 113, 125, 128, 135, 137, 140, 142, 144, 148, 151, 155, 157, 158, 166, 170, 172, 182, 185, 189, 194, 203, 217, 218, 235, 244, 246, 252, 269, 273, 276, 281, 283, 323, 333], "ζ = 3/2": [93, 99, 108, 109, 110, 111, 119, 123, 128, 133, 136, 144, 152, 152, 158, 158, 159, 162, 165, 178, 189, 190, 196, 212, 223, 230, 232, 236, 240, 240, 245, 250, 258, 258, 259, 267, 289, 307, 324]}, "(ζ, ζ, 0)": {"ζ = 0": [0, 0, 0, 99, 99, 107, 107, 114, 118, 140, 143, 147, 147, 149, 152, 152, 163, 163, 165, 165, 167, 167, 171, 171, 182, 194, 222, 222, 226, 238, 238, 240, 273, 284, 284, 288, 288, 328, 341], "ζ = 1/3*": [95, 98, 106, 108, 111, 114, 121, 126, 129, 139, 142, 149, 151, 151, 156, 158, 167, 172, 173, 180, 187, 191, 214, 215, 218, 221, 225, 229, 230, 244, 247, 252, 252, 261, 263, 283, 297, 297, 316], "ζ = 1/2": [93, 99, 108, 109, 110, 111, 119, 123, 128, 133, 136, 144, 152, 152, 158, 158, 159, 162, 165, 178, 189, 190, 196, 212, 223, 230, 232, 236, 240, 240, 245, 250, 258, 258, 259, 267, 289, 307, 324]}, "(0, 0, ζ)": {"ζ = 0": [0, 0, 0, 99, 99, 107, 107, 114, 118, 140, 143, 147, 147, 149, 152, 152, 163, 163, 165, 165, 167, 167, 171, 171, 182, 194, 222, 222, 226, 238, 238, 240, 273, 284, 284, 288, 288, 328, 341], "ζ = 3/4*": [28, 28, 61, 82, 82, 110, 118, 118, 121, 139, 144, 144, 145, 150, 153, 153, 155, 155, 165, 165, 166, 167, 167, 183, 183, 185, 215, 215, 239, 240, 240, 245, 272, 284, 284, 288, 288, 330, 339], "ζ = 3/2": [56, 56, 56, 56, 109, 112, 120, 121, 124, 124, 139, 142, 142, 147, 150, 150, 154, 154, 160, 165, 165, 167, 167, 181, 198, 198, 202, 202, 242, 242, 246, 251, 271, 284, 284, 288, 288, 332, 336]}}, "density_of_states": {"bin_width_cm-1": 20, "percent_of_modes": [0, 0, 1, 2, 4, 9, 11, 16, 12, 6, 7, 7, 10, 6, 4, 2, 3, 0]}, "mean_frequency_cm-1": 186, "mean_frequency_by_element_cm-1": {"Mo": 154, "Co": 214}, "debye_temperature_of_the_mean_frequency_K": 357, "widest_gap_cm-1": 0, "zero_point_energy_meV_per_atom": 34.6, "vibrational_free_energy_meV_per_atom": {"50 K": 34, "100 K": 32, "200 K": 16, "298 K": -11, "600 K": -134, "1000 K": -357}, "vibrational_entropy_J_per_K_mol_atoms": {"50 K": 1.9, "100 K": 8.6, "200 K": 21.3, "298 K": 30.2, "600 K": 47.0, "1000 K": 59.6}, "isochoric_heat_capacity_J_per_K_mol_atoms": {"50 K": 5.2, "100 K": 14.4, "200 K": 21.3, "298 K": 23.2, "600 K": 24.5, "1000 K": 24.8}, "isochoric_specific_heat_at_298_K_J_per_g_K": 0.305, "mean_on_site_force_constant_N_per_m": {"Mo": 148, "Co": 173}, "rms_displacement_along_one_axis_at_298_K_Å": {"Mo": 0.069, "Co": 0.066}, "rms_displacement_along_one_axis_at_0_K_Å": {"Mo": 0.036, "Co": 0.039}, "rms_displacement_by_axis_at_298_K_Å": {"Mo": {"c": 0.069, "perpendicular to c": 0.069}, "Co": {"c": 0.07, "perpendicular to c": 0.064}}}, "structure": {"cell": {"a": 4.756, "c": 25.549}, "sites": [["Mo", "6c", 0, 0, 0.1666], ["Mo", "6c", 0, 0, 0.3479], ["Mo", "6c", 0, 0, 0.4529], ["Co", "3a", 0, 0, 0], ["Co", "18h", 0.1681, 0.8319, 0.9243]], "relaxed_in": "r²SCAN", "starting_structure": "a measured one from the Crystallography Open Database"}, "ground_state": {"method": "r²SCAN", "program": "dft", "energy_above_hull_meV_per_atom": 83, "magnetic_order": "ferromagnetic", "kind_of_order_is_decided_in_this_method": false}, "notes_on_the_results": {"notes": ["The zone's boundary is listed only where a wave doubles the cell. The softest mode there has 52% of its kinetic energy on Mo and 48% on Co, and moves the atoms mostly perpendicular to c.", "The spectrum has no gap wider than 6 cm⁻¹.", "The forces are those of its calculated ferromagnetic order at 0 K.", "The remaining notes are on the crystal's structure and ground state.", "The magnetic order is undecided, since the lowest states are too close to rank with confidence."]}, "run_times": {"this_property": ["r²SCAN single point (13 atoms, 256 k-points, spin-polarised): 42 s on 4 vCPUs (AMD EPYC).", "r²SCAN single point, 44 runs (spin-polarised): from 36 s (13 atoms, 256 k-points) to 3.0 min (26 atoms, 128 k-points) on 16 vCPUs (AMD EPYC), summing to 90 min.", "phonopy, phonon spectrum and thermal properties from given force constants (13 atoms): 2 s on 4 vCPUs (AMD EPYC).", "phonopy, phonon density of states from given force constants (13 atoms): 2 s on 4 vCPUs (AMD EPYC).", "phonopy, phonon dispersion from given force constants (13 atoms): 1 s on 4 vCPUs (AMD EPYC).", "Together these used 24 vCPU-hours."]}}